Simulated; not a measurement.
{"formula": "SrTiO3", "space_group": "Pm-3m", "property": "the phonon spectrum, its stability, and the vibrational entropy and zero-point energy", "method": {"name": "harmonic phonons, starting from the crystal as relaxed in r²SCAN", "program": "dft", "settings": {"functional": "PBEsol"}, "run_in": "PBEsol", "as_run": ["The crystal was first relaxed again in that method, from 11.93 to 11.78 Å³ per atom.", "The LO–TO splitting is from Born charges and ε∞ found by perturbation theory with PBEsol."], "by_quantity": ["highest phonon at Γ without LO–TO splitting: PBEsol, harmonic, on the crystal relaxed again in that"], "in_general": "Force constants come from frozen waves, after relaxing the crystal again if the functional is another, and the LO–TO splitting from Born charges. Anharmonicity is left out, so a structure that heat keeps stable can have imaginary modes. Soft modes depend strongly on the cell, and therefore on the functional. Nine in ten simple crystals' entropies lie within 6% of measured ones (76 tests; CRC Handbook; Robie and Hemingway, 1995). The DFT code gives the forces and Born charges. Our own scripts find the force constants and frequencies at the calculated wavevectors. phonopy interpolates between them, and the scripts sum over its modes."}, "notes": ["Harmonic phonons with PBEsol, by frozen waves at 6 distinct wavevectors, interpolated by phonopy from a superlattice that is at least 13 Å across. The crystal was first relaxed again in that method, from 11.93 to 11.78 Å³ per atom. The LO–TO splitting is from Born charges and ε∞ found by perturbation theory with PBEsol.", "Dispersion: every mode's frequency in cm⁻¹ along three lines from Γ, in the reciprocal axes of the conventional cell, up to the wave that doubles the primitive cell. A point with * is interpolated. At ζ = 0 the modes have the field of a long wave along that line."], "caution": "Some of these results are doubtful; see the notes after them.", "values": {"has_no_imaginary_phonon_by_PBEsol": false, "lowest_optical_phonon_at_Γ_(negative_if_imaginary)_by_PBEsol_in_cm⁻¹": -77, "highest_phonon_at_Γ_without_the_LO_shift_by_PBEsol_in_cm⁻¹": 533, "lowest_phonon_among_the_waves_that_double_the_cell_(negative_if_imaginary)_by_PBEsol_in_cm⁻¹": -84, "most_imaginary_phonon_(negative_or_0_if_there_is_none)_by_PBEsol_in_cm⁻¹": -84, "top_of_the_phonon_spectrum_by_PBEsol_in_cm⁻¹": 833, "mean_phonon_frequency_by_PBEsol_in_cm⁻¹": null, "ratio_of_the_lowest_phonon_gap's_upper_edge_to_its_lower_(1_if_there_is_no_gap)_by_PBEsol": null, "zero-point_energy_by_PBEsol_in_meV_per_atom": null, "vibrational_entropy_at_298_K_by_PBEsol_in_J/(K·mol_of_atoms)": null, "harmonic_heat_capacity_at_298_K_by_PBEsol_in_J/(K·mol_of_atoms)": null}, "structure": {"cell": {"a": 3.907}, "sites": [["Sr", "1a", 0, 0, 0], ["Ti", "1b", 0.5, 0.5, 0.5], ["O", "3c", 0, 0.5, 0.5]], "relaxed_in": "r²SCAN", "starting_structure": "a measured one from the Crystallography Open Database"}, "notes_on_the_results": {"notes": ["Structure in PBEsol: {\"group\": \"Pm-3m\", \"cell\": {\"a\": 3.891}, \"sites\": [[\"Sr\", \"1a\", 0, 0, 0], [\"Ti\", \"1b\", 0.5, 0.5, 0.5], [\"O\", \"3c\", 0, 0.5, 0.5]]} Neighbours: Sr has 12 O at 2.75 Å [SrO₁₂ cuboctahedron]. Ti has 6 O at 1.95 Å [TiO₆ octahedron]. O has 2 Ti at 1.95 Å (180° apart) and 4 Sr at 2.75 Å. The shortest Sr–Ti distance is 3.37 Å, Sr–Sr 3.89 Å and Ti–Ti 3.89 Å.", "Stability: there are imaginary modes at 3 of the 6 wavevectors that were calculated. The lowest mode is 84i cm⁻¹ at R. It has 100% of its kinetic energy on O. O moves furthest. So the crystal would distort at 0 K, unless zero-point motion prevents it. Heat can make such a structure stable, which harmonic phonons can't show.", "At Γ the optical modes are at 77i (×3), 156 (×3), 228 (×3) and 533 (×3) cm⁻¹. That is without the field of a longitudinal wave, with which the highest is 764 cm⁻¹. The whole spectrum's top is 833 cm⁻¹.", "On the zone's boundary, where a wave doubles the cell, the lowest mode at each point is 84i cm⁻¹ at R, 24i cm⁻¹ at M and 102 cm⁻¹ at X.", "The following don't count as values, since they need every mode to be real. With every imaginary mode, which is 0.6% of all, taken as a real one of the same size, the sums over the zone give a mean frequency of 308 cm⁻¹, a zero-point energy of 57.3 meV per atom, and at 298 K an entropy of 23.4 and a heat capacity of 20.2 J/(K·mol of atoms). The lowest gap in the spectrum runs from 534 to 749 cm⁻¹.", "Along (ζ, 0, 0), ζ = 0: 77i (×2), 0 (×3), 152, 156 (×2), 228 (×3), 447, 533 (×2), 764; ζ = 1/8*: 37i (×2), 60 (×2), 80, 154 (×2), 173, 236, 238 (×2), 456, 530 (×2), 772; ζ = 1/4*: 52 (×2), 125 (×2), 129, 149 (×2), 219, 253, 263 (×2), 481, 521 (×2), 780; ζ = 3/8*: 80 (×2), 125 (×2), 155, 158 (×2), 259, 268, 296 (×2), 510 (×2), 512, 765; ζ = 1/2: 102 (×2), 103 (×2), 162 (×2), 164, 273, 274, 311 (×2), 505 (×2), 529, 749.", "Along (ζ, ζ, 0), ζ = 0: as above; ζ = 1/8*: 23, 58, 99, 102, 114, 153, 172, 204, 230, 246, 262, 458, 526, 534, 771; ζ = 1/4: 69, 89, 121, 131, 155, 209, 224, 231, 281, 335, 336, 478, 507, 531, 784; ζ = 3/8*: 92, 95, 107, 111, 114, 247, 255, 285, 308, 412, 432, 480, 483, 518, 794; ζ = 1/2: 24i, 101, 108 (×2), 109, 258 (×2), 318 (×2), 454, 464, 471 (×2), 504, 798.", "Along (ζ, ζ, ζ), ζ = 0: as above; ζ = 1/8*: 66 (×2), 112, 128 (×2), 181, 204 (×2), 217, 272 (×2), 460, 530 (×2), 772; ζ = 1/4*: 101 (×2), 107, 157 (×2), 169, 296, 304 (×2), 362 (×2), 470, 518 (×2), 804; ζ = 3/8*: 66, 85 (×2), 116, 122 (×2), 379, 384 (×2), 419 (×2), 457, 491 (×2), 831; ζ = 1/2: 84i (×3), 129 (×3), 426 (×3), 430 (×3), 473 (×2), 833."], "on_the_method": {"caveats": ["Stability: there are imaginary modes at 3 of the 6 wavevectors that were calculated.", "The following don't count as values, since they need every mode to be real. With every imaginary mode, which is 0.6% of all, taken as a real one of the same size, the sums over the zone give a mean frequency of 308 cm⁻¹, a zero-point energy of 57.3 meV per atom, and at 298 K an entropy of 23.4 and a heat capacity of 20.2 J/(K·mol of atoms)."]}}, "run_times": {"this_calculation": ["PBEsol single point, 12 runs: from 1 s (5 atoms, 128 k-points) to 31 s (10 atoms, 256 k-points) on 4 vCPUs (Intel Xeon), summing to 2.8 min.", "PBEsol single point, 6 runs (20 atoms, 128 k-points): 8 to 17 s each on 16 vCPUs (Intel Xeon), summing to 67 s.", "PBEsol relaxation (5 atoms, 128 k-points, 4 steps): 3 s on 4 vCPUs (Intel Xeon).", "PBEsol single point with band energies, 2 runs (5 atoms, 128 k-points): 1 s (bands at 4 k-points) and 2 s (bands at 44 k-points) on 4 vCPUs (Intel Xeon).", "PBEsol DFPT permittivity and Born charges with their ground state (5 atoms, 256 k-points, 256-point k-mesh for the field's response in a reduced basis): 33 s on 4 vCPUs (Intel Xeon).", "phonopy, phonon spectrum and thermal properties from given force constants (5 atoms): 3 s on 4 vCPUs (AMD EPYC).", "phonopy, phonon dispersion from given force constants (5 atoms): 2 s on 4 vCPUs (AMD EPYC).", "Together these used 32 vCPU-minutes."]}}